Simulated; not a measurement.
{"formula": "Ba3LaRuIrO9", "space_group": "P6_3mc", "property": "lattice thermal conductivity", "of": {"temperature_K": 600}, "method": {"name": "the phonons' Boltzmann equation with three-phonon, four-phonon and isotope scattering but none by spins, and wave-like tunnelling between branches, on forces from r²SCAN", "program": "The DFT code, phono3py 4.13 and FourPhonon 1.3, with our own scripts for the force constants", "known_error": "In our tests near 300 K, some in PBEsol, crystals that were too anharmonic for this method or had imaginary modes came out at 0.3 to 4 times the measured value."}, "notes": ["The crystal is taken as perfectly ordered, and any mixing of its elements on one kind of site, as in a solid solution, would usually lower the conductivity, and greatly if their masses differ widely.", "An element's sites are numbered in the order in which the structure lists them.", "Wavevectors q are in the reciprocal axes of the conventional cell.", "The values leave out spin–orbit coupling.", "The remaining notes are on the crystal's structure and ground state.", "The magnetic orders were compared without spin–orbit coupling, which is strong on Ru, and can change which is lowest.", "r²SCAN can choose the wrong magnetic order, or give one to a crystal that really has none."], "caution": "Some of these results are doubtful; see the notes after them.", "values": {"conductivity_W_per_m_K": null}, "structure": {"cell": {"a": 5.953, "c": 15.048}, "sites": [["Ba", "2a", 0, 0, 0], ["Ba", "2b", "1/3", "2/3", 0.1397], ["Ba", "2b", "1/3", "2/3", 0.8528], ["La", "2a", 0, 0, 0.2476], ["Ru", "2b", "1/3", "2/3", 0.4169], ["Ir", "2b", "1/3", "2/3", 0.5815], ["O", "6c", 0.1795, 0.8205, 0.3466], ["O", "6c", 0.1788, 0.8212, 0.6566], ["O", "6c", 0.4915, 0.5085, 0.4974]], "relaxed_in": "r²SCAN", "starting_structure": "a calculated one from the Materials Project"}, "ground_state": {"method": "r²SCAN", "program": "dft", "energy_above_hull_meV_per_atom": 3, "magnetic_order": "antiferromagnetic"}, "notes_on_the_results": {"notes": ["The conductivity isn't settled, since at 600 K the calculated widths of its phonons are on average 9.8% of their frequencies, and we trust this perturbation theory only up to 8%. The fitted force constants give no imaginary phonon.", "The solution itself came to 0.75 W/(m K), as a mean over directions. That and the figures below may be far off, and count as no values. In our tests, crystals that were too anharmonic mostly came out at 0.4 to 0.9 times their measured conductivities, but CuI at 4 times. The force constants were fitted to the forces in 24 randomly displaced supercells, without the long-range forces of Born charges, for which the crystal's gap in r²SCAN is too narrow.", "By direction, the solution came to 0.79 W/(m K) in the plane of a and b, and 0.69 along c.", "The forces are those of the antiferromagnetic state that was calculated, at 0 K. Its spins then have less symmetry than the crystal, so the fit averages the force constants over their domains, and misses the harmonic forces by 4.4%. Heat that the spins carry is left out, and so is their scattering of phonons. That scattering would lower the lattice's part, above all where the spins are disordered. In our test at 300 K, MnF₂, MnO and MnTe, and NiO and Fe₂O₃ with a U, came out at 0.7 to 1.4 times their measured conductivities, but Cr₂O₃ at 3.4 times.", "The heat capacity is 2.55 MJ/(m³ K). In displacements as large as classical thermal motion's, the cubic forces are 24% of the harmonic ones. The strongest bonds set that figure, which says little of a loosely held atom. Over all the modes, most of which carry little heat, the phonons' widths are on average 9.8% of their frequencies. Four-phonon collisions make 21% of the scattering of those that carry the heat.", "Half of the heat is carried by phonons below 55 cm⁻¹, and nine tenths below 322, in a spectrum that reaches 772 and whose widest gap runs from 650 to 738. Half is carried by free paths of over 1.1 nm, in modes that hold 2.0% of the heat capacity. Half is carried by phonons that are faster than 1.8 km/s, and half by those that live longer than 0.69 ps. These medians follow whichever modes still carry the heat, so more scattering can raise them.", "By frequency, in steps of 100 cm⁻¹ from zero, the shares of the heat are 67, 17, 4, 4, 2 and 3%, with 3% above 600. By branch, counted from the lowest at each wavevector, the first 6 carry 8, 16, 8, 15, 4 and 1%, and the other 84 together 47%.", "These are the 8 modes with the largest shares of the heat on this mesh of 147 wavevectors, each with its number of equivalent wavevectors, its frequency, speed and lifetime, and their joint share: branch 4 at q = (1/7, 0, 0), ×6, 45 cm⁻¹, 4.3 km/s, 2.7 ps, 11.9%; branch 2 at q = (1/7, 0, 0), ×6, 24 cm⁻¹, 2.5 km/s, 4.8 ps, 7.1%; branch 5 at q = (1/7, 0, 1/3), ×12, 52 cm⁻¹, 3.3 km/s, 0.91 ps, 3.8%; branch 2 at q = (1/7, 0, 1/3), ×12, 29 cm⁻¹, 2.5 km/s, 1.1 ps, 2.6%; branch 1 at q = (1/7, 0, 0), ×6, 20 cm⁻¹, 2.8 km/s, 1.4 ps, 2.6%; branch 1 at q = (1/7, 0, 1/3), ×12, 25 cm⁻¹, 1.7 km/s, 2.3 ps, 2.6%; branch 3 at q = (0, 0, 1/3), ×2, 32 cm⁻¹, 3.3 km/s, 2.0 ps, 1.5%; branch 3 at q = (2/7, 0, 1/3), ×12, 48 cm⁻¹, 2.0 km/s, 1.1 ps, 1.3%. The modes nearest Γ also stand for the longer waves that the mesh misses, so their shares, and those of the lowest frequencies, depend on the mesh. The four-phonon rates are sampled at random, so the lifetime and share of a mode that is scattered mostly that way can be far off.", "It would be 13% higher without four-phonon scattering, the same with one isotope of each element, and 1% lower by relaxation times, which treat every collision as resisting the flow. Tunnelling between modes gives 60% of it, or 0.45 W/(m K), which is left out of the shares of the heat above. Our own correction for the longest sound waves, which phono3py's mesh samples poorly, gives 6% of the conductivity. In grains of 100 nm, whose walls scatter every phonon, it is 0.74 W/(m K), or 99% as much. That includes 0.45 W/(m K) of tunnelling, which was calculated again with the walls' scattering added to the modes' widths. Of the heat in those grains, tunnelling aside, half is carried below 57 cm⁻¹ and nine tenths below 326, and the lowest three branches carry 32%. With tunnelling, the conductivity within such a grain is 0.77 W/(m K) along a, 0.77 along b and 0.69 along c. Tunnelling isn't calculated again for the mean values without four-phonon scattering and with one isotope of each element, but is held at 0.45 W/(m K).", "By the fitted force constants, the lowest optical mode at Γ is 29 cm⁻¹, moving the atoms mostly perpendicular to c, with 100% of its kinetic energy on O (38% on O1 and 33% on O3); and the lowest mode of the waves that double the cell, at M, is 24 cm⁻¹, moving the atoms mostly along c, with 63% of its kinetic energy on Ba (41% on Ba3 and 22% on Ba2) and 12% on Ir. Under 40 cm⁻¹ the fit can be off by tens of cm⁻¹, and can hide a weak instability. A mode can be low because its atoms are heavy, so these shares needn't show which atom is held most loosely.", "At 600 K its phonons are strongly damped. Heat then also shifts their frequencies, which is left out, and can change the value by a third or more.", "Its harmonic spectrum, by frozen waves, leaves it unsettled whether any mode is imaginary. The lowest came out at 10i cm⁻¹ at Γ.", "The remaining notes are on the crystal's structure and ground state.", "The ground state's band edges weren't searched for again with spin–orbit coupling, so its gap with that may be too wide.", "Without a U, the gap in r²SCAN of a compound with moments on an open d shell can be several times too narrow."]}, "run_times": {"this_property": ["Drawing of randomly displaced supercells: 5 s on 4 vCPUs (AMD EPYC).", "r²SCAN single point, 24 runs (spin-polarised): from 5.8 min (180 atoms, 2×2×2 k-mesh) to 31 min (300 atoms, 2×2×2 k-mesh) on 16 vCPUs (AMD EPYC), summing to 6.3 h.", "r²SCAN single point, 4 runs (spin-polarised): from 10 min (180 atoms, 3×3×3 k-mesh) to 29 min (300 atoms, 12 k-points) on 32 vCPUs, summing to 72 min.", "phono3py and FourPhonon, phonon Boltzmann transport with three-phonon scattering and randomly sampled four-phonon processes, after a fit of force constants to given forces (30 atoms, 147 three-phonon q-points): 4.2 min on 16 vCPUs (AMD EPYC).", "Together these used 141 vCPU-hours."]}}